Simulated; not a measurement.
{"formula": "KGaGeS4", "space_group": "P2_1", "property": "Bader charges", "method": {"name": "r²SCAN+rVV10, with Bader's analysis of the density", "program": "our DFT code", "known_error": "In our tests on over 100 crystals, our DFT code's and VASP's mean charges of an element differed by 0.01 e in the median, and by about 0.3 e at most, in perchlorates, where our DFT code's match a calculation with all the electrons."}, "notes": ["Sites are numbered by element in the order of the structure's list, and are given only where an element's atoms differ by 0.05 e or more.", "A Bader charge is not an oxidation state: in a salt it's usually smaller, and in an alloy it also counts how the atoms share the space.", "Our own script averages the atoms' charges, and gives any maximum of the density on a bond between two like atoms of a non-metal or metalloid to those atoms.", "The remaining notes are on the crystal's structure and ground state.", "The gap in r²SCAN+rVV10 is typically 20 to 30% too narrow, by our tests."], "values": {"mean_charges_e": {"K": 0.86, "Ga": 1.31, "Ge": 1.44, "S": -0.9}, "charges_of_unlike_sites_e": {"S1": -0.94, "S2": -0.9, "S3": -0.95, "S4": -0.9, "S5": -0.81, "S6": -0.9, "S7": -0.89, "S8": -0.93}, "mean_basin_volumes_Å3": {"K": 22.5, "Ga": 12.3, "Ge": 12.7, "S": 33.2}}, "structure": {"cell": {"a": 6.853, "b": 15.966, "c": 7.116, "beta": 111.89}, "sites": [["K", "2a", 0.0076, 0, 0.1745], ["K", "2a", 0.4709, 0.7909, 0.8149], ["Ga", "2a", 0.0993, 0.6713, 0.2852], ["Ga", "2a", 0.3463, 0.4813, 0.4809], ["Ge", "2a", 0.168, 0.3173, 0.5336], ["Ge", "2a", 0.4051, 0.12, 0.734], ["S", "2a", 0.0989, 0.3935, 0.2552], ["S", "2a", 0.1039, 0.8095, 0.3717], ["S", "2a", 0.2351, 0.5992, 0.573], ["S", "2a", 0.2291, 0.1344, 0.9355], ["S", "2a", 0.2709, 0.1954, 0.4476], ["S", "2a", 0.2748, 0.6602, 0.0705], ["S", "2a", 0.378, 0.9896, 0.6233], ["S", "2a", 0.4226, 0.392, 0.7569]], "relaxed_in": "r²SCAN+rVV10", "starting_structure": "a calculated one from the Materials Project"}, "ground_state": {"method": "r²SCAN+rVV10", "program": "our DFT code", "energy_above_hull_meV_per_atom": 0, "magnetic_order": "none"}, "run_times": {"this_property": ["Our DFT code, r²SCAN+rVV10 single point with Bader charges (28 atoms, 60 k-points): 65 s on 16 vCPUs (Intel Xeon)."]}}